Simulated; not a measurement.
{"film": "amorphous InGaZnO₄", "defect": "one added H", "method": "Plane-wave PAW DFT in VASP 6.6.1, with the potentials In_d, Ga_d_GW, Zn, O and H, at 450 eV, in a periodic amorphous cell of about 72 metal atoms, made self-consistent at the one k-point (¼, ¼, ¼). Each run begins with a rough one in PBEsol, which in a charged cell gives a BRMIX warning, as it starts from neutral atoms. Every run is a single point at a structure that r²SCAN relaxed in our DFT code, in a cell that a learned potential had quenched. A defect's structure is a minimum from a search about one site. It needn't be the lowest there, nor its charge the stable one. The cell has one defect for about 100 O, and a uniform background cancels any charge. Its O are matched to the perfect film's by the least movement, which also names any vacant site, and a distance from the defect is from the nearest of that site and its H. r²SCAN and LAK are meta-GGAs, and HSE06 is a screened hybrid. A quadrupole coupling, as NMR sees it, is C_Q = eQV_zz/h, where V_zz is the largest principal value in size of the electric field gradient at the nucleus, with the atoms at rest and no spin. η is that tensor's asymmetry, from 0 to 1, and near 1 the sign of C_Q means little. Q is 2.85783 for ²H, −25.58 for ¹⁷O, 772 for ¹¹⁵In, 107 for ⁷¹Ga and 122 for ⁶⁷Zn, in mb (Pyykkö, Mol. Phys. 116, 1328, 2018), the last good to 8%. The cores are frozen, so their polarisation is left out. The atoms described are any H, any hydroxyl's O, the nearest metal to any H on metal and, where electrons are trapped, the nearby metal or pair of metals whose spheres gain most s electrons in r²SCAN. Beside an H, those must also match the metals that hold the electrons in our DFT code. If that leaves no O or no metal, the most changed one is added, which is that within 4 Å whose 1s level the defect moves most, up or down. In, Ga and Zn count as bonded to O within 2.65, 2.35 and 2.5 Å, and to H within 2.45, 2.2 and 2.25, and H to O within 1.3.", "film's_making": "The film is modelled by 8 cubic, periodic and stoichiometric cells of 168 atoms, with no surface and no hydrogen of their own. A learned potential cooled each from a melt, at 10 K/ps from 1,900 to 700 K, at no pressure. r²SCAN relaxed the cells to zero pressure, though a cube keeps a shear stress of about 1 GPa, and aged them: it put a vacancy (neutral, and +2) or a proton at each O, or a hydride beside each metal atom, relaxed, undid that and relaxed again, and kept any form that was over 0.04 eV lower with no O–O or metal–metal bond. A wider search can still find lower ones. A sputtered or ALD film isn't made so, and its structure may differ.", "known_errors": "Against PySCF's r²SCAN with all electrons in 11 small molecules, the gradients at In, Ga and Zn were on average 10 to 12% too small with the usual potentials, and 2 to 4% with semicore ones, which free the next s and p shells. With either they were about 4% too small at O, and 3% too large at H. In four cells of amorphous InGaZnO₄, semicore potentials raised In's by 10%, Ga's by 9% and Zn's by 4%. No value here is corrected for that. In five defects' cells with the usual potentials, a cutoff of 600 eV or four k-points moved an element's in r²SCAN by under 1% on average. No larger cell was tried, and no second code has repeated a film.", "lab_check": "Against seven measured couplings of Zn, Ga and O in crystalline oxides and hydroxides, r²SCAN's median miss was 20%, which misses our bar of 15%, LAK's 20% and HSE06's 18%. r²SCAN's were 20 to 26% too small at three Ga, 43% at the one Zn, and up to 17% too large at three O. With semicore potentials, which we tried afterwards, its median miss was 18%. We found none at In or H, or in a film.", "series": "Quadrupole couplings: added H atoms in amorphous InGaZnO₄", "cell": {"name": "cell 7, site 126", "atoms_with_no_defect": "In24 Ga24 Zn24 O96", "side_Å": 12.85, "film's_density_g/cm³": 5.84}, "charge": "−1", "hydrogen_is": "H on metal", "atoms_within_4_Å_of_the_defect_or_described_below,_by_their_numbers_in_this_cell,_xyz_in_Å": "H 168: 0.00 0.00 0.00; Zn 50: -0.29 0.27 -1.54; In 13: 1.29 -1.39 1.01; O 106: 1.53 2.06 0.47; O 122: -0.04 -0.73 2.51; O 115: -2.40 -0.70 -0.79; O 72: 0.73 -2.58 -0.61; O 141: 1.54 0.77 -2.25; Zn 59: -1.26 -2.35 -0.98; O 126: -1.39 1.70 2.02; In 14: -2.82 0.73 0.72; O 76: 3.00 -0.47 0.33; O 97: -0.74 -1.23 -2.82; Ga 47: 2.18 2.16 -1.18; O 147: -1.47 -2.79 0.96; O 100: -1.52 1.53 -2.49; In 17: -0.03 3.26 1.17; Ga 33: -1.54 -1.81 2.53; Ga 40: -0.05 0.97 3.39; O 93: -0.27 3.72 -0.99; In 11: 3.35 1.36 1.38; O 94: 1.04 2.45 2.94; Ga 46: -1.90 3.10 -1.60; O 131: -2.97 -0.62 2.57; O 118: -2.91 2.73 -0.13", "about_this_form": ["This form came from a search for H on metal, which usually isn't the lowest at this charge: in r²SCAN a hydroxyl beside a metal–metal bond is often lower."], "nuclei": [{"nucleus": "²H of atom 168", "is": "an H on metal", "neighbours_(and_how_many_O_each_metal_has)": "Zn at 1.59 Å (4 O), In at 2.15 Å (4 O); nearest O at 2.61 and 2.62 Å", "C_Q_MHz": {"r²SCAN": 0.066, "LAK": 0.068, "HSE06": 0.067}, "η": {"r²SCAN": 0.17, "LAK": 0.17, "HSE06": 0.18}}, {"nucleus": "¹⁷O of atom 115", "is": "the most changed O within 4 Å", "neighbours_(and_how_many_O_each_metal_has)": "Ga at 1.90 Å (5 O), Zn at 2.01 Å (5 O), In at 2.12 Å (6 O), Zn at 2.44 Å (4 O), In at 2.64 Å (6 O)", "from_the_defect_Å": 2.62, "in_the_perfect_film": "Zn at 1.87 Å (4 O), Zn at 1.97 Å (5 O), In at 2.04 Å (6 O)", "moved_from_there_Å": 1.52, "in_the_perfect_film_in_r²SCAN": {"C_Q_MHz": -3.14, "η": 0.97}, "C_Q_MHz": {"r²SCAN": 2.8, "LAK": -2.66, "HSE06": 2.98}, "η": {"r²SCAN": 0.98, "LAK": 0.95, "HSE06": 0.97}}, {"nucleus": "⁶⁷Zn of atom 50", "is": "the nearest metal to an H on metal", "neighbours": "O at 2.00, 2.02, 2.03 and 2.44 Å; H at 1.59 Å; nearest metal Zn at 2.85 Å", "from_the_defect_Å": 1.59, "in_the_perfect_film": "O at 1.87, 1.91, 1.98 and 2.04 Å; nearest metal Zn at 2.83 Å", "moved_from_there_Å": 0.24, "in_the_perfect_film_in_r²SCAN": {"C_Q_MHz": -24.2, "η": 0.88}, "C_Q_MHz": {"r²SCAN": -22.0, "LAK": -22.5, "HSE06": -23.1}, "η": {"r²SCAN": 0.53, "LAK": 0.52, "HSE06": 0.49}}], "other_atoms_within_4_Å": {"columns": "the atom (and its neighbours), its distance from the defect in Å, C_Q in MHz in the perfect film in r²SCAN, the same here in r²SCAN, LAK and HSE06, and η here in r²SCAN", "rows": ["In 13 (4 O and 1 H, was 4 O) 2.15 178 -111 -110 -117 0.68", "O 106 (In2Ga) 2.61 3.60 4.79 4.50 4.98 0.32", "O 122 (InGa2) 2.62 7.09 6.72 6.35 6.92 0.06", "O 72 (InGaZn) 2.75 5.18 5.31 4.93 5.55 0.16", "O 141 (Ga2Zn) 2.83 4.38 -3.46 -3.30 -3.61 0.78", "Zn 59 (5 O) 2.84 11.3 20.9 21.4 21.0 0.44", "O 126 (In3Ga) 2.98 3.43 3.63 3.38 3.86 0.21", "In 14 (6 O) 3.00 201 -210 -208 -222 0.59", "O 76 (In3) 3.06 4.79 4.75 4.30 5.02 0.67", "O 97 (InGaZn2) 3.17 3.22 3.55 3.35 3.74 0.56", "Ga 47 (4 O) 3.29 -17.9 -18.9 -19.0 -19.5 0.73", "O 147 (Ga2Zn) 3.30 5.05 -4.99 -4.75 -5.16 0.98", "O 100 (GaZn2) 3.30 2.62 3.18 2.96 3.32 0.50", "In 17 (6 O) 3.46 204 199 197 208 0.98", "Ga 33 (4 O) 3.47 -9.8 -9.6 -9.5 -9.9 0.69", "Ga 40 (5 O) 3.53 -14.6 11.8 11.7 12.0 0.47", "O 93 (InGa2) 3.85 5.05 4.98 4.63 5.22 0.68", "In 11 (6 O) 3.87 318 290 286 302 0.55", "O 94 (InGa2) 3.96 -3.00 -3.77 -3.60 -3.87 0.89", "Ga 46 (4 O) 3.97 -4.8 6.2 6.1 6.4 0.55", "O 131 (In2GaZn) 3.97 3.41 3.28 3.06 3.46 0.68", "O 118 (InGa2) 3.99 4.97 5.01 4.69 5.24 0.65"]}, "run_times": ["r²SCAN ground state, with core levels and field gradients, in VASP, 2 runs (168 to 169 atoms): 447 to 541 s each on 16 vCPUs (AMD EPYC, Intel Xeon).", "LAK ground state, with core levels and field gradients, in VASP (169 atoms): 584 s on 16 vCPUs (Intel Xeon).", "HSE06 ground state, with core levels and field gradients, in VASP (169 atoms): 3,504 s on 16 vCPUs (AMD EPYC)."]}